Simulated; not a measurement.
{"formula": "Sc11Rh4Ga9", "space_group": "Cmmm", "property": "electric field gradients and quadrupole couplings", "method": {"name": "r²SCAN", "program": "dft", "known_error": "In our tests on 74 crystals, 83 quadrupole couplings of various elements lay typically 10% from the measured ones, and within 25% four times in five, though small ones can be far off."}, "notes": ["The gradients are for atoms at rest. Vzz is the tensor's principal value of largest size. A coupling is the size of eQVzz/h, for the isotope's tabulated quadrupole moment Q (Stone, IAEA, INDC(NDS)-0833, 2021). A site's number counts its element's sites in the structure's order."], "caution": "Some of these results are doubtful; see the notes after them.", "values": {"sites": {"Sc1": {"Vzz_1e21_V_per_m2": 1.69, "asymmetry": 1.0, "isotope": "45Sc", "quadrupole_coupling_size_MHz": 8.99, "highest_NQR_line_MHz": 1.72}, "Sc2": {"Vzz_1e21_V_per_m2": 4.28, "asymmetry": 0.0, "isotope": "45Sc", "quadrupole_coupling_size_MHz": 22.7, "highest_NQR_line_MHz": 4.87}, "Sc3": {"Vzz_1e21_V_per_m2": 0.55, "asymmetry": 0.47, "isotope": "45Sc", "quadrupole_coupling_size_MHz": 2.91, "highest_NQR_line_MHz": 0.61}, "Sc4": {"Vzz_1e21_V_per_m2": 4.26, "asymmetry": 0.01, "isotope": "45Sc", "quadrupole_coupling_size_MHz": 22.7, "highest_NQR_line_MHz": 4.86}, "Sc5": {"Vzz_1e21_V_per_m2": 2.63, "asymmetry": 0.09, "isotope": "45Sc", "quadrupole_coupling_size_MHz": 14.0, "highest_NQR_line_MHz": 2.99}, "Rh": {"Vzz_1e21_V_per_m2": 14.8, "asymmetry": 0.65}, "Ga1": {"Vzz_1e21_V_per_m2": 7.32, "asymmetry": 0.01, "Vzz_axis": "along c", "isotope": "69Ga", "quadrupole_coupling_size_MHz": 30.3, "highest_NQR_line_MHz": 15.1}, "Ga2": {"Vzz_1e21_V_per_m2": -5.58, "asymmetry": 0.78, "Vzz_axis": "towards a neighbouring Rh", "isotope": "69Ga", "quadrupole_coupling_size_MHz": 23.1, "highest_NQR_line_MHz": 12.6}, "Ga3": {"Vzz_1e21_V_per_m2": -6.21, "asymmetry": 0.41, "Vzz_axis": "towards a neighbouring Rh", "isotope": "69Ga", "quadrupole_coupling_size_MHz": 25.7, "highest_NQR_line_MHz": 13.2}}}, "structure": {"cell": {"a": 13.271, "b": 19.906, "c": 3.308}, "sites": [["Sc", "2a", 0, 0, 0], ["Sc", "4g", 0.3049, 0, 0], ["Sc", "4i", 0, 0.1629, 0], ["Sc", "4i", 0, 0.3718, 0], ["Sc", "8p", 0.2382, 0.1723, 0], ["Rh", "8q", 0.1564, 0.3976, 0.5], ["Ga", "2c", 0.5, 0, 0.5], ["Ga", "8q", 0.1033, 0.2648, 0.5], ["Ga", "8q", 0.144, 0.0706, 0.5]], "relaxed_in": "r²SCAN", "starting_structure": "a calculated one from the Alexandria database"}, "ground_state": {"method": "r²SCAN", "program": "dft", "energy_above_hull_meV_per_atom": 23, "magnetic_order": "none"}, "notes_on_the_results": {"notes": ["By Löwdin's projections, Ga1's p orbital along the axis of Vzz holds 0.72 electrons, and the two across it 0.95 each on average; Ga2's p orbital along the axis of Vzz holds 0.96 electrons, and the two across it 0.81 each on average; Ga3's p orbital along the axis of Vzz holds 0.94 electrons, and the two across it 0.80 each on average. These counts move charge from anions to cations, so they compare only between sites with like neighbours, and to about 0.03 electron. In our tests such counts followed large changes of a gradient, but not always those of about 10%.", "At Sc1, Sc2, Sc3, Sc4, Sc5 and Rh, a coarser mesh of k-points may change the gradient by up to a quarter, or by 0.04 × 10²¹ V/m² where it is small.", "Where the asymmetry is near 1, Vzz's sign and axis say little."]}, "run_times": {"this_property": ["r²SCAN single point with electric field gradients, 2 runs (24 atoms): 56 s (216 k-points) and 60 s (480 k-points) on 16 vCPUs (Intel Xeon).", "r²SCAN single point (24 atoms, 216 k-points): 58 s on 16 vCPUs (Intel Xeon).", "Together these used 46 vCPU-minutes."]}}